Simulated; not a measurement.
{"formula": "SmLuS3", "space_group": "Cmcm", "property": "refractive index and optical absorption", "method": {"name": "r²SCAN by independent particles, moved to HSE06's gap, without excitons, local fields, phonons or spin–orbit coupling", "program": "our DFT code", "known_error": "We have no test with 4f electrons held in the core, and in our tests on 54 other crystals with direct gaps over 1.2 eV, it missed the refractive index measured below the gap by 3% on average."}, "notes": ["The 4f electrons of Sm are held in the core, so every transition from or to them is missing, and the real crystal can absorb light below these onsets.", "The onsets share the error of HSE06's gap. In our tests on six semiconductors with 4f electrons in the core, HSE06's gap was narrower than the measured one, mostly an edge of absorption, by 0.35 eV on average and by up to 0.6.", "Coordinates of k are in the reciprocal axes of the conventional cell.", "The remaining notes are on the crystal's structure and ground state.", "Sm is calculated as trivalent, with its 4f electrons held in the core, so their moment and levels are left out. Its PAW file is pslibrary's, regenerated with an added f projector that was set by agreement with VASP.", "Sm's empty 4f level may really lie below the conduction band, and narrow the gap."], "caution": "Some of these results are doubtful; see the notes after them.", "values": {"refractive_index_at_long_wavelengths": 2.56, "electronic_permittivity": 6.57, "refractive_index_at_589_nm": 2.75, "refractive_index_at_589_nm_by_polarisation": {"along a": 2.82, "along b": 2.73, "along c": 2.69}, "birefringence_at_long_wavelengths": 0.091, "birefringence_at_589_nm": 0.125, "abbe_number": null, "onset_of_direct_absorption_at_1_per_μm_eV": 2.59, "onset_above_band_gap_eV": 1.08, "onset_of_direct_absorption_at_10_per_μm_eV": 3.21, "direct_absorption_at_589_nm_per_μm": 0.046, "efficiency_of_an_ideal_solar_cell_0.5_μm_thick_by_direct_absorption_percent": 6.9}, "structure": {"cell": {"a": 3.828, "b": 12.49, "c": 9.435}, "sites": [["Sm", "4c", 0, 0.2524, 0.25], ["Lu", "4a", 0, 0, 0], ["S", "4c", 0, 0.911, 0.25], ["S", "8f", 0, 0.3575, 0.5649]], "relaxed_in": "r²SCAN", "starting_structure": "a guess, made by putting other elements into another crystal's structure, and relaxing or resizing it with learned potentials"}, "ground_state": {"method": "r²SCAN", "program": "our DFT code", "energy_above_hull_meV_per_atom": 0, "magnetic_order_without_4f_moments": "none"}, "notes_on_the_results": {"notes": ["Every transition is moved up by 0.52 eV, which makes the least direct gap 1.96 eV, as in HSE06. The band gap in HSE06 is 1.51 eV, and without phonons nothing is absorbed between the two.", "The transition across r²SCAN's least direct gap, at a point near k = (0, 0.76, 0), is forbidden or nearly so: its Kane energy 2|p|²/m is under 0.01 eV. The first transition at that point whose mean Kane energy is 1 eV or more lies 2.22 eV higher.", "Direct absorption that is under 1 per μm, but can still matter in a thick piece, begins at the least direct gap of 1.96 eV.", "Some polarisation reaches 1 per μm at 2.49 eV, and at 2.65 eV all of them do, a spread of 0.17 eV. By axis, it is first reached at 2.65 eV along a, 2.52 eV along b and 2.49 eV along c.", "Up to 9 eV, the mean ε₂, smoothed by 0.1 eV, has peaks of 11 at 5.4 eV and 11 at 6.2 eV.", "Light of 589 nm lies above the direct gap, so the index there is the real part of a complex one, which we haven't tested and which can change fast with the wavelength. The mean index rises by 0.1971 from 656 to 486 nm, for an Abbe number of 8.9, which doesn't count, since the crystal absorbs at or near those wavelengths.", "Sunlight (AM1.5G) offers 28.7 mA/cm² above the band gap of 1.51 eV, of which a film 500 nm thick on a mirror, with no reflection at its front, absorbs 6.4 by direct transitions. With only the radiative loss of a perfect absorber with that gap, a film's efficiency would be 6.9%. With so indirect a gap a real film also absorbs with a phonon's help, as silicon does, and could be far more efficient.", "The remaining notes are on the crystal's structure and ground state.", "Learned potentials relaxed some other structures of this formula and put them higher, and DFT didn't calculate them, so one may still be lower.", "At its size, the gap in r²SCAN is typically 20 to 40% too narrow, by our tests, and can be under half the real one."]}, "run_times": {"this_property": ["Our DFT code, HSE06 single point with band energies (10 atoms, 96 k-points, bands at 1 k-point): 2.8 min on 16 vCPUs (Intel Xeon).", "Our DFT code, r²SCAN single point with independent-particle optics (10 atoms, 96 k-points, 117 bands, k·p interpolation between the k-points): 91 s on 4 vCPUs (Intel Xeon).", "Our DFT code, r²SCAN single point with independent-particle optics (10 atoms, 96 k-points, 1 k-point for the optics, 35 empty bands): 18 s on 4 vCPUs (Intel Xeon).", "Together these used 52 vCPU-minutes."]}}